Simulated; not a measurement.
{"formula": "Lu15YO24", "space_group": "C2", "property": "piezoelectric response", "method": {"name": "r²SCAN, from the Berry phases and stresses of strained cells, the Born charges and the vibrations at Γ, at 0 K", "program": "dft", "known_error": "In our tests of r²SCAN on three crystals like wurtzite, d₃₃ was 2 to 20% from the measured one, and a soft crystal's coefficients, or those whose electrons' and atoms' parts largely cancel, can be much further off."}, "notes": ["The coefficients are the independent ones of one domain, in Voigt's notation, with x along a and y in the plane of a and b. e is for a held strain, and d for a free crystal. Both change sign in the inverted crystal.", "The remaining notes are on the crystal's structure and ground state.", "The gap in r²SCAN is typically 20 to 30% too narrow, by our tests."], "caution": "Some of these results are doubtful; see the notes after them.", "values": {"largest_longitudinal_e_C_per_m2": 0.03, "largest_longitudinal_d_pC_per_N": 0.1, "largest_shear_d_pC_per_N": 0.3, "size_of_hydrostatic_d_pC_per_N": 0.1, "largest_longitudinal_g_mV_m_per_N": 1.3, "largest_thickness_coupling_k2_percent": 0.0, "largest_shear_thickness_coupling_k2_percent": 0.0, "largest_clamped_film_e31f_C_per_m2": 0.02, "largest_harvesting_figure_GPa": 0.0, "e_C_per_m2": {"e14": 0.0, "e16": 0.03, "e21": 0.02, "e22": 0.01, "e23": 0.01, "e25": 0.0, "e34": 0.0, "e36": -0.01}, "d_pC_per_N": {"d14": 0.0, "d16": 0.3, "d21": 0.1, "d22": 0.0, "d23": 0.0, "d25": 0.0, "d34": 0.0, "d36": -0.1}, "elastic_constants_GPa": {"C11": 266, "C12": 120, "C13": 100, "C22": 247, "C23": 121, "C33": 267, "C44": 83.4, "C55": 62.9, "C66": 81.4, "C15": -0.1, "C25": 0.0, "C35": 0.0, "C46": -0.1}}, "structure": {"cell": {"a": 14.66, "b": 10.375, "c": 10.372, "beta": 134.95}, "sites": [["Lu", "2a", 0, -0.0003, 0], ["Lu", "2a", 0, 0.5, 0], ["Lu", "2b", 0, 0.0663, 0.5], ["Lu", "4c", 0.0331, 0.2822, 0.7838], ["Lu", "4c", 0.0337, 0.7836, 0.2833], ["Lu", "4c", 0.2493, 0.0326, 0.0319], ["Lu", "4c", 0.2496, 0.0333, 0.5332], ["Lu", "4c", 0.2494, 0.2836, 0.2493], ["Lu", "4c", 0.2492, 0.7821, 0.2484], ["Y", "2b", 0, 0.5653, 0.5], ["O", "4c", 0.1083, 0.1531, 0.0111], ["O", "4c", 0.1082, 0.653, 0.2055], ["O", "4c", 0.1083, 0.9131, 0.511], ["O", "4c", 0.1104, 0.4108, 0.71], ["O", "4c", 0.1192, 0.8808, 0.9778], ["O", "4c", 0.1201, 0.1859, 0.4789], ["O", "4c", 0.1199, 0.381, 0.2618], ["O", "4c", 0.1214, 0.6862, 0.7648], ["O", "4c", 0.1522, 0.1404, 0.7821], ["O", "4c", 0.1522, 0.4247, 0.0227], ["O", "4c", 0.1531, 0.9247, 0.2829], ["O", "4c", 0.1549, 0.6437, 0.5235]], "relaxed_in": "r²SCAN", "starting_structure": "a guess, made by putting other elements into another crystal's structure, and relaxing or resizing it with learned potentials"}, "ground_state": {"method": "r²SCAN", "program": "dft", "energy_above_hull_meV_per_atom": 1, "magnetic_order": "none"}, "notes_on_the_results": {"notes": ["The longitudinal e is largest in size along (x, y, z) = (0.78, 0.63, −0.05), at +0.03 C/m². Of that, 0.00 comes from the electrons with the atoms held, and +0.03 from the atoms' shifts.", "A plate's most nearly longitudinal thickness vibration has a coupling k² of under 0.1%, however the plate is cut. A shear thickness vibration's k² is under 0.1% in any cut.", "In a film that its substrate holds in the plane, the transverse coefficient e₃₁,f, which is the charge on its faces for a stretch in the plane, is up to 0.02 C/m² in size, with the film's normal along (x, y, z) = (−0.83, 0.52, 0.18). The harvesting figure e₃₁,f²/ε is under 0.1 GPa.", "In size, the largest longitudinal d is 0.1 pC/N, along (x, y, z) = (0.82, 0.57, −0.06). The largest voltage coefficient g of a plate with electrodes on its faces, which is d over the free crystal's permittivity, both along its normal, is 1.3 mV m/N, along (x, y, z) = (0.82, 0.57, −0.06). The largest shear coefficient of any cut is 0.3 pC/N in size, with the field along (x, y, z) = (−1.00, 0.00, 0.09), and the shear in a plane that contains the field. The hydrostatic coefficient, which is the polarisation that an equal pressure on all sides gives, is 0.1 pC/N in size. For a field along the polar axis, in whichever sense gives the larger result, the least of the three principal strain coefficients is 0.0 pC/N. That is no further from zero than its error of 0.8 pC/N, so its sign isn't settled.", "No total e here reaches 0.1 C/m², and two programs' values can differ by 0.02 C/m², so e and the figures that follow from it are rough."]}, "run_times": {"this_property": ["r²SCAN DFPT Γ-point phonons, permittivity and Born charges with their ground state (40 atoms, 24 k-points, further k-points of its own for the field's response): 7.2 min on 16 vCPUs (Intel Xeon).", "r²SCAN single point with Berry-phase polarisation, 9 runs (40 atoms, 3×3×3 k-mesh): 22 to 50 s each on 16 vCPUs, summing to 4.4 min.", "Together these used 3.1 vCPU-hours."]}}